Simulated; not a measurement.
{"formula": "Ga2SbAs", "space_group": "I-42d", "property": "thermal expansion", "method": {"name": "the quasi-harmonic approximation to first order (Grüneisen's relation), by finite displacements in r²SCAN+rVV10", "program": "The DFT code for the forces and stresses, with our own scripts for the phonons and their sums", "known_error": "In our test of r²SCAN on 31 insulators without moments, mostly simple and all bonded in three dimensions, the mean coefficient near 300 K was typically 9% from the measured one, and nine in ten were within 20%, while the seven whose axes were compared, all uniaxial, were typically 1 × 10⁻⁶/K off along an axis and 4 at worst, which a crystal that expands more may exceed."}, "notes": ["The phonons are frozen waves at 3 special wavevectors, in supercells of up to 32 atoms, with the crystal pulled and pushed by up to 0.8%.", "The modes and the stiffness are kept as at 0 K, so above 300 K a real crystal's coefficient usually rises further than these do.", "The full quasi-harmonic approximation, which lets the crystal soften as it swells and here, as a simplification, takes each frequency as a straight line in the strain, tends to overshoot in insulators.", "The listed modes are at the volume of 0 K, and their Grüneisen parameters are for pressure from all sides. A single mode's is less sure than a group's, above all at a low frequency.", "Left out are defects, melting and other changes of phase, and any anharmonicity beyond the modes' shift with strain.", "A mean coefficient is over the directions, and at one temperature unless a range is named. The bulk moduli are Reuss's bound. Those at 0 and 300 K are the static lattice's at those temperatures' volumes, so they have only the softening that comes from swelling. The modes are grouped by frequency, and their Grüneisen parameters are weighted by heat capacity. Those, the thermal pressures and any compliances are at the volume of 0 K with zero-point motion, and the mean coefficient is the thermal pressure over three times the modulus there.", "Wavevectors q are in the reciprocal axes of the conventional cell.", "The values leave out spin–orbit coupling.", "The remaining notes are on the crystal's structure and ground state.", "Without spin–orbit coupling, a narrow gap in r²SCAN+rVV10 of a compound of Sb, Te, Hg or Tl can be too wide as well as too narrow.", "With spin–orbit coupling a gap in r²SCAN+rVV10 is usually too narrow, so it needn't be nearer the real one than the gap without."], "structure": {"cell": {"a": 5.88, "c": 11.717}, "sites": [["Ga", "8d", 0.2749, 0.25, 0.125], ["Sb", "4a", 0, 0, 0], ["As", "4b", 0, 0, 0.5]], "relaxed_in": "r²SCAN+rVV10", "starting_structure": "a calculated one from the Alexandria database"}, "values": {"mean_linear_expansion_at_300_K_1e-6_per_K": 6.3, "expansion_by_axis_at_300_K_1e-6_per_K": {"a": 6.1, "b": 6.1, "c": 6.7}, "thermal_pressure_by_axis_at_300_K_MPa_per_K": {"a": 1.2, "b": 1.2, "c": 1.2}, "compliances_at_0_K_per_TPa": {"S11 + S12": 9.44, "S13": -4.21, "S33": 13.7}, "mean_linear_expansion_by_temperature_1e-6_per_K": {"100 K": 3.0, "200 K": 5.6, "300 K": 6.3, "400 K": 6.6, "500 K": 6.7, "700 K": 6.8, "1000 K": 6.9, "1300 K": 6.9}, "mean_linear_expansion_from_300_to_1000_K_1e-6_per_K": 6.7, "fully_quasi_harmonic_expansion_at_300_K_1e-6_per_K": 6.5, "mean_gruneisen_parameter_at_300_K": 0.78, "mean_frequency_by_third_of_the_modes_cm-1": {"lowest": 71, "middle": 179, "highest": 241}, "gruneisen_parameter_by_third_of_the_modes": {"lowest": -0.2, "middle": 1.2, "highest": 1.4}, "part_of_mean_expansion_by_third_of_the_modes_1e-6_per_K": {"lowest": -0.7, "middle": 3.2, "highest": 3.7}, "thermal_pressure_at_300_K_MPa_per_K": 1.2, "zero_point_swelling_percent_of_volume": 0.34, "volume_at_300_K_Å3_per_atom": 25.49, "density_at_300_K_g_per_cm3": 5.47, "static_bulk_modulus_GPa": 64, "bulk_modulus_at_0_K_GPa": 63, "bulk_modulus_at_300_K_GPa": 63, "heat_capacity_at_constant_pressure_at_300_K_J_per_K_mol_atoms": 23.6, "specific_heat_at_300_K_J_per_g_K": 0.281, "calculated_wavevectors": [{"at": "q = (1/4, 1/4, 1/2)", "percent_of_zone": 50.0, "modes_as_cm-1_and_gruneisen_parameter": [[45, -0.4], [45, -0.4], [64, -0.9], [66, -0.8], [68, -0.8], [89, 0.1], [92, 0.1], [93, 0.2], [115, 1.1], [155, 1.2], [158, 1.1], [162, 1.1], [205, 1.28], [207, 1.39], [214, 1.39], [217, 1.4], [217, 1.41], [224, 1.29], [239, 1.5], [240, 1.48], [246, 1.46], [254, 1.56], [254, 1.49], [257, 1.41]]}, {"at": "q = (1/4, 1/4, 0)", "percent_of_zone": 25.0, "modes_as_cm-1_and_gruneisen_parameter": [[41, -0.1], [55, 0.4], [67, -0.8], [71, -0.4], [73, -0.4], [85, 0.8], [87, 0.1], [92, 0.4], [98, 0.0], [159, 1.0], [162, 1.0], [175, 1.21], [197, 1.2], [202, 1.46], [205, 1.47], [216, 1.38], [220, 1.37], [225, 1.35], [237, 1.52], [239, 1.59], [243, 1.45], [251, 1.58], [256, 1.54], [264, 1.34]]}, {"at": "q = (1/4, 1/4, 1)", "percent_of_zone": 25.0, "modes_as_cm-1_and_gruneisen_parameter": [[57, -0.6], [57, -0.6], [66, 0.0], [66, 0.0], [77, -0.3], [77, -0.3], [83, -0.2], [83, -0.2], [139, 1.1], [139, 1.1], [158, 1.2], [158, 1.2], [209, 1.36], [209, 1.36], [216, 1.4], [216, 1.4], [220, 1.31], [220, 1.31], [241, 1.38], [241, 1.38], [246, 1.57], [246, 1.57], [256, 1.51], [256, 1.51]]}]}, "ground_state": {"method": "r²SCAN+rVV10", "program": "dft", "energy_above_hull_meV_per_atom": 17, "magnetic_order": "none"}, "notes_on_the_results": {"notes": ["As a check, a set that samples the zone more coarsely (3 special wavevectors, in supercells of up to 16 atoms) gives a mean coefficient of 6.1 × 10⁻⁶/K and a mean Grüneisen parameter of 0.75, both at 300 K. Along an axis the two sets' coefficients differ by up to 0.2 × 10⁻⁶/K. Both sets were chosen by the learned potentials PET-OMAD and PET-MAD, which give 7.7 and 7.5 × 10⁻⁶/K for the mean coefficient at 300 K, on structures that the potentials relaxed and DFT didn't.", "In the coarser set of wavevectors, the Grüneisen parameters of the groups of modes differ by up to 0.11, and their mean frequencies by up to 1%.", "Modes with a negative Grüneisen parameter cancel 13% of what the rest adds to the mean coefficient. In the coarser set that share is 15%.", "In DFT the crystal has no imaginary mode at the wavevectors that were calculated for these numbers, near the volume that zero-point motion gives it. It is stable throughout the zone in the learned potentials PET-OMAD, PET-MAD and PET-OMat, on structures that the potentials relaxed and DFT didn't.", "A separate calculation of its harmonic spectrum, by frozen waves, found no imaginary mode at its own wavevectors."]}, "run_times": {"this_property": ["The learned potential PET-OMAD, relaxation, and quasi-harmonic phonons in supercells (8-atom unit cell): 1.9 min on 4 vCPUs (AMD EPYC).", "The learned potential PET-MAD, relaxation, and quasi-harmonic phonons in supercells (8-atom unit cell): 3.2 min on 4 vCPUs (AMD EPYC).", "The learned potential PET-OMat, relaxation, and quasi-harmonic phonons in supercells (8-atom unit cell): 1.8 min on 4 vCPUs (Intel Xeon).", "r²SCAN+rVV10 single point, 12 runs (8 atoms, 245 k-points): 19 to 29 s each on 4 vCPUs (Intel Xeon), summing to 4.9 min.", "r²SCAN+rVV10 single point, 188 runs: from 30 s (16 atoms, 128 k-points) to 3.2 min (32 atoms, 72 k-points) on 16 vCPUs (Intel Xeon), summing to 3.9 h.", "Together these used 63 vCPU-hours."]}}